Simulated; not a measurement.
{"formula": "Cs2KCdF6", "space_group": "Fm-3m", "property": "magnetic ordering temperature, exchange couplings and magnons", "method": {"name": "r²SCAN linear response, with a classical Monte Carlo", "program": "The DFT code and UppASD 6.0.2"}, "notes": ["These values belong to the calculated collinear order, which may well not be the real one, and another order would have others.", "The spins are turned slightly, with all the electrons free to relax, and the energy is mapped on E = −Σ J e·e over pairs of unit vectors, so a positive J favours parallel spins.", "The Curie–Weiss temperature is much rougher than an ordering temperature, and can have the wrong sign where couplings compete.", "A coupling's neighbours are the number of such pairs that an atom of its first site has, on average.", "The remaining notes are on the crystal's structure and ground state.", "Without a U, r²SCAN can turn an insulating oxide or halide with moments into a metal.", "r²SCAN can give a metal moments that are too large, or that the real one lacks, and can choose the wrong order."], "caution": "Some of these results are doubtful; see the notes after them.", "structure": {"cell": {"a": 9.291}, "sites": [["Cs", "8c", 0.25, 0.25, 0.25], ["K", "4a", 0, 0, 0], ["Cd", "4b", 0.5, 0.5, 0.5], ["F", "24e", 0.2706, 0, 0]], "relaxed_in": "r²SCAN", "starting_structure": "a calculated one from the Alexandria database"}, "values": {"curie_temperature_K": 55, "mean_field_temperature_K": 374, "curie_weiss_temperature_K": 363, "model_keeps_the_order": true, "magnon_bandwidth_meV": 1960, "spin_wave_stiffness_meV_Å2": 486, "exchange_stiffness_pJ_per_m": 0.97, "mean_spins_with_what_they_induce_μB": {"Cd": 0.32, "F": 0.11}, "chief_couplings": [{"pair": "Cd–F", "distance_Å": 2.13, "neighbours": 6, "J_meV": 35.2}, {"pair": "F–F", "distance_Å": 3.01, "neighbours": 4, "J_meV": -0.5}, {"pair": "F–F", "distance_Å": 3.56, "neighbours": 4, "J_meV": 0.06}, {"pair": "F–F", "distance_Å": 4.26, "neighbours": 1, "J_meV": 17.2}, {"pair": "F–F", "distance_Å": 5.03, "neighbours": 1, "J_meV": 1.8}]}, "ground_state": {"method": "r²SCAN", "program": "dft", "energy_above_hull_meV_per_atom": 0, "magnetic_order": "ferromagnetic", "kind_of_order_is_decided_in_this_method": false}, "notes_on_the_results": {"notes": ["No d or f shell in it has a moment of over 0.25 μB, so the model takes the atoms with the largest moments for its spins. Such moments needn't act as rigid spins, so its temperatures may be far off.", "An oxide or a halide without a gap is often a false metal, whose couplings can be far from the real crystal's.", "In this calculation it is a metal.", "All of one atom's couplings add up to: Cd +215, F +52.9 meV. The model fades them out between 12 and 24 Å, and each sum is of the faded ones, though the chief couplings are given whole.", "In the model this order is stable against every small turn, so no spiral, canting or other order lies lower.", "Moments this small change their size as they turn, which the model leaves out, so the temperatures may be wrong by a factor of two or more.", "The magnons are from linear spin-wave theory without anisotropy. The higher magnons would be broadened by the electrons' spin flips. The model holds these small moments at a fixed size, so its magnons may be far off.", "The response is on a k-mesh of 432 points, with a smearing of 0.1 eV.", "A metal's distant couplings converge slowly. In our test on 142 metals of up to 16 atoms, by the force theorem, a k-mesh 1.5 times as fine, with the couplings faded out by 36 Å, changed the mean-field temperature by a median 1%. It changed those stiffnesses and magnon speeds that we would give as values by a median 3%, and one in ten by over 14%, and it reversed the order's stability against small turns in 9 of the metals.", "The remaining notes are on the crystal's structure and ground state.", "The crystal's relaxation began in space group C2/m with 10 atoms in the primitive cell, and ended within 0.03 Å of the higher symmetry of space group Fm-3m.", "The magnetic order is undecided, since the lowest states are too close to rank with confidence."]}, "run_times": {"this_property": ["r²SCAN single point (10 atoms, 4×4×4 k-mesh, spin-polarised, light settings): 21 s on 4 vCPUs (Intel Xeon).", "r²SCAN single point with exchange couplings (10 atoms, 432 k-points, spin-polarised): 3.5 min on 16 vCPUs (Intel Xeon).", "UppASD, classical Heisenberg Monte Carlo temperature scan with the model's ground state and spin waves (7 spins and 7,084 couplings per cell, supercells of some thousands of spins): 4.0 min on 2 vCPUs (AMD EPYC).", "Together these used 65 vCPU-minutes."]}}